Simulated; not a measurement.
{"formula": "V2O5", "space_group": "Pmmn", "property": "relaxed structure and ground state", "method": {"name": "PBE", "program": "VASP 6.6.1", "in_general": "The crystal is relaxed with density functional theory in VASP, a plane-wave PAW code, using PBE, a GGA functional, with spin. DFT starts from a learned potential's guess (PET-MAD or PET-OMat) where that lies near the starting structure, and from the starting structure too where the guess goes far. A few collinear magnetic orders are tried wherever a moment survives, and the relaxation keeps the starting symmetry unless such an order lowers it. All this is at 0 K, for perfectly ordered crystals, without zero-point energy, spin–orbit coupling, a Hubbard U or long-range dispersion forces. VASP gives the energies, forces and stresses, and our own optimiser moves the atoms and the cell, with the stress corrected for the finite cutoff."}, "values": {"volume_Å3_per_atom": 14.41, "density_g_per_cm3": 2.99, "formation_energy_eV_per_atom": -2.294, "band_gap_eV": 2.06, "least_direct_gap_eV": 2.34, "magnetic_order": "none"}, "structure": {"origin_choice": 2, "cell": {"a": 3.567, "b": 11.511, "c": 4.914}, "sites": [["V", "4e", 0.25, 0.1016, 0.1085], ["O", "2a", 0.25, 0.25, 1.0004], ["O", "4e", 0.25, 0.106, 0.43], ["O", "4e", 0.25, 0.5686, 0.9923]], "relaxed_in": "PBE", "starting_structure": "a measured one from the Crystallography Open Database", "before_relaxation": {"space_group": "Pmmn", "origin_choice": 2, "cell": {"a": 3.564, "b": 11.512, "c": 4.368}, "sites": [["V", "4e", 0.25, 0.1012, 0.1083], ["O", "2a", 0.25, 0.25, 0.999], ["O", "4e", 0.25, 0.1043, 0.469], ["O", "4e", 0.25, 0.5689, 0.997]]}}, "measured": ["Measured at 292 K: a = 3.564 Å, b = 11.512 Å and c = 4.368 Å (Enjalbert and Galy, Acta Crystallographica C, 1986; COD 2020756). The relaxed volume is 12.6% larger. In the measured cell, the relaxed fractional coordinates put every atom within 0.18 Å of its measured place."], "notes_on_the_results": {"notes": ["Relaxed V₂O₅: space group Pmmn, 14 atoms in the primitive cell, 14.41 Å³ per atom, 2.99 g/cm³", "Neighbours: V has 5 O (1 at 1.58 and 4 at 1.79 to 2.04 Å) [distorted VO₅ square pyramid]. O1 has 2 V at 1.79 Å (145° apart). O2 has 1 V at 1.58 Å. O3 has 3 V (2 at 1.89 and 1 at 2.04 Å). The shortest V–V distance is 3.13 Å.", "The strongest bonds, judged by their lengths, form layers, and the shortest contact between those is O–O at 3.10 Å.", "Formation energy: −2.294 eV per atom, from bcc V (space group Im-3m) and O₂ molecules.", "Magnetism: no moments survive from a start with parallel spins.", "Band gap (PBE): 2.06 eV, indirect, from a point near k = (0.39, 0.31, 0.5) to Γ. The least direct gap is 2.34 eV, at a point near k = (0, 0, 0.38). Here k is in the reciprocal axes of the conventional cell."]}, "run_times": {"this_calculation": ["VASP, PBE single point (14 atoms, 24 k-points, spin-polarised, light settings): 38 s on 16 vCPUs (Intel Xeon).", "The learned potential PET-OMat, finite-difference Hessian to precondition DFT's relaxation, 2 runs (14 atoms): 11 s each on 4 vCPUs.", "VASP, PBE relaxation, 2 runs (14 atoms): 3.3 min (100 k-points, 3 steps) and 3.5 min (24 k-points, 7 steps) on 16 vCPUs (AMD EPYC).", "VASP, PBE single point with band energies (14 atoms, 48 k-points, bands at 119 k-points): 5.8 min on 16 vCPUs (AMD EPYC).", "Together these used 3.6 vCPU-hours."]}}